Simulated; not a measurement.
{"title": "Sc in place of In, by its depth in InN(0001)-2×2 with In adatoms", "sort": "surface segregation", "process": "epitaxy on InN from the vapour, or its doping, pretreatment or contamination", "equation": "Sc (deep) + In (shallow) → Sc (shallow) + In (deep)", "surface": "InN(0001)-2×2 with In adatoms: the face that ends in In, with one adatom over a second-layer atom (the T4 site) and one rest atom in each 2×2 unit. It is clean.", "series": [{"series": "surface segregation, as the crystal changes (dopant: Sc; its sublattice: cation sites; face: (0001)-2×2 with metal adatoms; cover: none)", "what_changes": "the crystal", "here": "InN"}, {"series": "surface segregation, as the dopant changes (its sublattice: cation sites; crystal: InN; face: (0001)-2×2 with metal adatoms; cover: none)", "what_changes": "the dopant", "here": "Sc"}, {"series": "surface segregation, as the face changes (dopant: Sc; its sublattice: cation sites; crystal: InN; cover: none)", "what_changes": "the face", "here": "(0001)-2×2 with metal adatoms"}], "method": {"slab": "The slab has 10 atomic layers, and was built at the bulk's r²SCAN+rVV10 lattice constants. Its lowest two layers are held, as is the underside's ending of H on three dangling bonds in four and BF₃ on the fourth. The top's reconstruction and cover were chosen, and weren't tested against others. The dopant was relaxed from the lattice's sites. No other form, such as an interstitial, was searched for. For this record DFT relaxed all but the 45 held atoms of the slab's 144 (In₆₂ScB₃N₆₀H₉F₉), in a periodic cell of 12.25 by 12.25 Å at 120° (1.30 nm²) that is 30 Å high.", "dft": "Plane-wave PAW DFT in our DFT code, with a cutoff of 570 eV (around which the plane waves fade out), a 2×2 mesh of k-points shifted from Γ by 0.5 and 0.5 of a step, Gaussian smearing of 0.02 eV and a dipole correction. Structures were converged on r²SCAN+rVV10's own forces, to 0.03 eV/Å unless a doubt says otherwise, by our optimiser, in which a learned potential only chooses the next point. Each energy is then a single point with a search for lower electronic states, magnetic ones included. The values in HSE06-D3(BJ), rev-vdW-DF2 and RPBE are such single points on r²SCAN+rVV10's structures, and not those methods' own minima or saddles. RPBE has no dispersion term, so can put a state that dispersion binds, as it does a large adsorbed molecule, far too high.", "search": "Each slab was relaxed by DFT from the built lattice, with no search for rebuilt forms, so a lower form may exist."}, "known_errors": ["This sort of step missed our check against measurements. Against 6 measured segregation enthalpies on Si(001) and Ge(001), r²SCAN+rVV10 was off by 0.29 eV on average (53% of their mean size), and too low in 4. On the same structures the error was 0.30 eV (53%) in HSE06-D3(BJ), 0.26 eV (47%) in rev-vdW-DF2, 0.28 eV (51%) in RPBE. Of 9 differences over 0.3 eV between those cases, r²SCAN+rVV10 had the right sign in 8, and was off by 0.39 eV (72%) on average. The references are all one laboratory's, from growth that may not have reached equilibrium, and no compound was checked.", "On our structures, mostly of non-metals, VASP's single points repeated 133 of r²SCAN+rVV10's barriers to 0.008 eV on average (1% of their mean size), and 159 reaction energies to 0.012 eV (1%). A finer k-mesh moved such values by under 0.01 eV on average (under 1%), and by 0.17 eV at most.", "Segregation energies can depend more on the k-mesh than that average, where the dopant gives a carrier. A dopant can also give its carrier to the surface's own states, and its energy then needn't have levelled off by the deep reference's layer.", "Energies are electronic ones, extrapolated to no smearing, with no zero-point, thermal or entropy terms and no spin–orbit coupling. They hold for this slab and coverage, and the slab's size wasn't varied for this case."], "values": [{"quantity": "segregation energy to an adatom's place", "definition": "The neutral slab's energy with the Sc atom there, less that with it in the fifth atomic layer, so it's negative where the shallower site is favoured. There is one Sc atom to 130 Å² of the face, so neither state is the dilute bulk's. Where a layer has several such sites, the lowest counts.", "eV": {"r²SCAN+rVV10": 3.43, "HSE06-D3(BJ)": 3.58, "rev-vdW-DF2": 3.41, "RPBE": 3.57}, "agreement": "The slab's 3 methods with dispersion agree on the sign, and span 0.17 eV, or 5% of r²SCAN+rVV10's value. RPBE, without dispersion, has the same sign as r²SCAN+rVV10."}, {"quantity": "segregation energy to the top atomic layer (a site that bears an adatom)", "definition": "As for the value before, at this site.", "eV": {"r²SCAN+rVV10": 0.36, "HSE06-D3(BJ)": 0.4, "rev-vdW-DF2": 0.41, "RPBE": 0.4}, "agreement": "The slab's 3 methods with dispersion agree on the sign, and span 0.05 eV, or 14% of r²SCAN+rVV10's value. RPBE, without dispersion, has the same sign as r²SCAN+rVV10."}, {"quantity": "segregation energy to the top atomic layer (a threefold site)", "definition": "As for the value before, at this site.", "eV": {"r²SCAN+rVV10": 0.21, "HSE06-D3(BJ)": 0.29, "rev-vdW-DF2": 0.27, "RPBE": 0.24}, "agreement": "The slab's 3 methods with dispersion agree on the sign, and span 0.08 eV, or 38% of r²SCAN+rVV10's value. RPBE, without dispersion, has the same sign as r²SCAN+rVV10."}, {"quantity": "segregation energy to the third atomic layer", "definition": "As for the value before, at this site.", "eV": {"r²SCAN+rVV10": -0.16, "HSE06-D3(BJ)": -0.16, "rev-vdW-DF2": -0.2, "RPBE": -0.16}, "agreement": "The slab's 3 methods with dispersion agree on the sign, and span 0.04 eV, or 25% of r²SCAN+rVV10's value. RPBE, without dispersion, has the same sign as r²SCAN+rVV10."}], "notes": ["In HSE06-D3(BJ) the total moment of 3 of the states doesn't fit the number of electrons, since levels are partly filled over the k-points. A state with a gap may lie lower in that method."], "states": {"about": "All of these are r²SCAN+rVV10's, unless a key names another method. An atom's number is its place in the cell, and a bonded neighbour is any atom within about 1.3 times the sum of the covalent radii, which at a saddle can be a mere contact. Atoms' moments are Hirshfeld's. A slab's gap and edges are those of the whole thin slab at its k-points, surface states and underside included, so they aren't the material's own. Those points omit Γ, so they can overstate even the slab's gap, and serve only to compare states. The dipole is the whole cell's, and is positive where its positive end is on top.", "each": [{"state": "Sc in an adatom's place", "formula": "In₆₂ScB₃N₆₀H₉F₉", "forms_relaxed_by_dft": 1, "bonded_neighbours_Å": {"Sc143": "N16 1.92, In4 2.72, In6 2.72, In1 2.72"}, "bader_charges_e": {"Sc143": 1.43}, "gap_eV": {"r²SCAN+rVV10": 0.08, "HSE06-D3(BJ)": 0.22}, "band_edges_from_the_vacuum_eV": {"HSE06-D3(BJ)": {"highest_filled": -4.13, "lowest_empty": -3.91}}, "dipole_e_Å": 1.8, "positions_Å": "In1 3.90 -0.32 20.48; In4 7.53 1.76 20.44; In6 3.89 3.87 20.43; N16 5.13 1.81 19.76; Sc143 5.12 1.79 21.68"}, {"state": "Sc in the top atomic layer (a site that bears an adatom)", "formula": "In₆₂ScB₃N₆₀H₉F₉", "forms_relaxed_by_dft": 1, "bonded_neighbours_Å": {"Sc6": "N16 2.04, N20 2.07, N17 2.07, In143 3.18"}, "bader_charges_e": {"Sc6": 1.82}, "moments_muB": {"cell": 1.0, "In143": 0.39, "Sc6": 0.19}, "gap_eV": {"r²SCAN+rVV10": 0.0, "HSE06-D3(BJ)": 0.0}, "dipole_e_Å": 1.71, "positions_Å": "Sc6 4.09 3.54 20.01; N16 5.06 1.84 19.42; N17 2.10 3.55 19.44; N20 5.07 5.27 19.44; In143 5.20 1.60 22.27"}, {"state": "Sc in the top atomic layer (a threefold site)", "formula": "In₆₂ScB₃N₆₀H₉F₉", "forms_relaxed_by_dft": 1, "bonded_neighbours_Å": {"Sc3": "N17 2.04, N15 2.06, N13 2.07"}, "bader_charges_e": {"Sc3": 1.87}, "moments_muB": {"cell": 1.0, "In142": 0.31, "In2": 0.2, "In11": 0.19}, "gap_eV": {"r²SCAN+rVV10": 0.0, "HSE06-D3(BJ)": 0.0}, "dipole_e_Å": 1.73, "positions_Å": "Sc3 1.04 1.80 20.08; N13 2.01 0.10 19.44; N15 -0.92 1.79 19.44; N17 2.01 3.48 19.43"}, {"state": "Sc in the third atomic layer", "formula": "In₆₂ScB₃N₆₀H₉F₉", "forms_relaxed_by_dft": 2, "bonded_neighbours_Å": {"Sc28": "N16 2.02, N42 2.12, N40 2.12, N37 2.12"}, "bader_charges_e": {"Sc28": 1.9}, "gap_eV": {"r²SCAN+rVV10": 0.1, "HSE06-D3(BJ)": 0.25}, "band_edges_from_the_vacuum_eV": {"HSE06-D3(BJ)": {"highest_filled": -4.48, "lowest_empty": -4.23}}, "dipole_e_Å": 1.58, "positions_Å": "N16 5.11 1.77 19.27; Sc28 5.11 1.77 17.25; N37 4.10 0.03 16.56; N40 7.11 1.77 16.56; N42 4.10 3.50 16.57"}, {"state": "Sc in the fifth atomic layer", "formula": "In₆₂ScB₃N₆₀H₉F₉", "forms_relaxed_by_dft": 2, "bonded_neighbours_Å": {"Sc54": "N64 2.10, N65 2.10, N42 2.10, N68 2.10"}, "bader_charges_e": {"Sc54": 1.91}, "moments_muB": {"cell": -1.0, "In143": -0.3, "In4": -0.21, "In6": -0.2}, "gap_eV": {"r²SCAN+rVV10": 0.0, "HSE06-D3(BJ)": 0.0}, "dipole_e_Å": 1.68, "positions_Å": "N42 4.09 3.54 16.48; Sc54 4.08 3.54 14.38; N64 5.08 1.81 13.72; N65 2.09 3.53 13.73; N68 5.09 5.26 13.73"}]}, "run_times": ["r²SCAN+rVV10 relaxation in our DFT code, with the learned potential PET-MAD choosing the steps, 7 runs (144 atoms): 177 to 594 s each on 16 vCPUs (AMD EPYC, Intel Xeon).", "r²SCAN+rVV10 single point in our DFT code, with a search for lower electronic states, 7 runs (144 atoms): 866 to 3,137 s each on 16 vCPUs (AMD EPYC, AMD EPYC 9755, Intel Xeon, Intel Xeon 6975P-C).", "r²SCAN+rVV10 relaxation in our DFT code, with the learned potential PET-MAD choosing the steps, 5 runs (144 atoms): 227 to 1,360 s each on 32 vCPUs (AMD EPYC, Intel Xeon).", "r²SCAN+rVV10 single point in our DFT code, with a search for lower electronic states, 5 runs (144 atoms): 291 to 830 s each on 32 vCPUs (AMD EPYC, Intel Xeon).", "rev-vdW-DF2 single point in our DFT code, with a search for lower electronic states, 2 runs (144 atoms): 707 to 1,697 s each on 16 vCPUs (AMD EPYC, AMD EPYC 9755).", "RPBE single point in our DFT code, with a search for lower electronic states, 2 runs (144 atoms): 806 to 1,398 s each on 16 vCPUs (AMD EPYC, AMD EPYC 9755).", "HSE06-D3(BJ) single point in our DFT code, with a search for lower electronic states, 5 runs (144 atoms): 43 to 50 s each on one H100.", "rev-vdW-DF2 single point in our DFT code, with a search for lower electronic states, 3 runs (144 atoms): 195 to 341 s each on 32 vCPUs (AMD EPYC, Intel Xeon).", "RPBE single point in our DFT code, with a search for lower electronic states, 3 runs (144 atoms): 203 to 535 s each on 32 vCPUs (AMD EPYC, Intel Xeon)."]}